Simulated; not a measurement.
{"formula": "NbRhZn", "space_group": "P-62m", "property": "orbital make-up of the electronic states", "method": {"name": "r²SCAN, with Löwdin's projections of the states", "program": "our DFT code", "known_error": "In our tests on 61 crystals, our DFT code and VASP agreed within 0.05 eV on a centre and 1 point on a share nine times in ten, but another choice of orbitals often changes a share by 10 to 60% of itself, and typically moves a centre by 0.1 eV, or by 0.3 for an early metal's d and 0.7 for a metal's p."}, "notes": ["Our DFT code projects the states on free atoms' orbitals, made orthogonal by Löwdin's method, and our own script averages over energy, so counts and shares are approximate.", "A shell's centre is the mean energy of the middle 80% of its filled states, over all its element's atoms, and its marks are the means around their 10% and 90% points. Its count includes its share of the bonds, so a formally empty shell has one too.", "In our tests against measurement (in arXiv:1505.05245 and arXiv:2007.11150), r²SCAN put the d states of Zn and Cd 1.6 to 3.2 eV too high.", "Energies are from the Fermi level, and states are counted down to −12 eV, or −17 for Nb 4d and Zn 3d. A shell may have gaps between its marks, so its centre is a mean and needn't be a level. Weight in a distant band can pull a mark far out, and the centre too.", "Densities of states are of both spins, and are converged to about 5%, except beside narrow peaks and in dips. Those at the Fermi level are averaged over about 0.1 eV, so beside a steep edge they take in its tail.", "The rest of the states lies in shells that aren't named, such as most elements' outer s, or in no orbital, as between the atoms. Most metals' empty p shells aren't projected on, so their neighbours' counts and shares take in part of that weight."], "structure": {"cell": {"a": 7.403, "c": 2.846}, "sites": [["Nb", "3f", 0.3659, 0, 0], ["Rh", "1a", 0, 0, 0], ["Rh", "2d", "1/3", "2/3", 0.5], ["Zn", "3g", 0.7033, 0, 0.5]], "relaxed_in": "r²SCAN", "starting_structure": "a calculated one from the Alexandria database"}, "values": {"filled_shells": {"Nb 4d": {"electrons_per_atom": 4.4, "centre_eV": -2.28, "lower_mark_eV": -5.3, "upper_mark_eV": -0.3}, "Rh 4d": {"electrons_per_atom": 8.4, "centre_eV": -2.85, "lower_mark_eV": -4.7, "upper_mark_eV": -1.2}, "Zn 3d": {"electrons_per_atom": 9.9, "centre_eV": -7.26, "lower_mark_eV": -7.5, "upper_mark_eV": -6.7}}, "states_at_the_fermi_level_per_eV_per_atom": 0.82, "mean_states_per_eV_per_atom_in_ranges_from_the_fermi_level": {"−1.5 to 0 eV": 0.73, "−0.3 to 0 eV": 1.0, "0 to 0.3 eV": 0.56, "0 to 1.5 eV": 0.47}, "shares_at_the_fermi_level_percent": {"Nb 4d": 54, "Rh 4d": 20, "Zn 3d": 1, "the rest": 25}, "states_at_the_fermi_level_per_eV_per_atom_of_its_element": {"Nb 4d": 1.34, "Rh 4d": 0.49, "Zn 3d": 0.021}}, "ground_state": {"method": "r²SCAN", "program": "our DFT code", "energy_above_hull_meV_per_atom": 45, "magnetic_order": "none"}, "notes_on_the_results": {"notes": ["Within 1.5 eV of the Fermi level the density of states, per eV and atom and averaged over about 0.1 eV, is highest (1.05) at −0.15 eV. Within 1.5 eV of the Fermi level it is lowest (0.27) at +0.70 eV."]}, "run_times": {"this_property": ["Our DFT code, r²SCAN single point with density of states (9 atoms, 432 k-points, 2,300-point k-mesh for the density of states): 81 s on 4 vCPUs (AMD EPYC)."]}}